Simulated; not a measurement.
{"formula": "CaHfS3", "space_group": "Pnma", "property": "point defect", "of": {"defect": "Cl on S's site", "site": ["S", "4c", 0.4672, 0.25, 0.622]}, "method": {"name": "r²SCAN supercell at one k-point, searched from several starting structures in PBEsol, corrected for its size, and set against HSE06's band edges", "program": "VASP 6.6.1, with our DFT code for the band edges and the permittivity, and pydefect 0.10.1 for the correction", "known_error": "Twenty donors' levels were 0.15 eV from measured ones on average, but the seven deeper than 0.1 eV were 0.4 off and the worst 1.4; formation energies were 0.5 eV off for Schottky and Frenkel pairs, nearly all in halides, and a like calculation of neutral oxygen vacancies was 0.8 eV off."}, "notes": ["Charges from +1 to −1 were calculated, in a supercell of 60 atoms whose images lie 9.6 Å apart. There, at one mean-value k-point, away from Γ, VASP relaxed eleven defect structures with PBEsol, and then, with r²SCAN, the best at each charge that the defect held. A relaxation stops, often at its first step in the second functional, once it is predicted to gain under 4 meV more in the first or 8 meV in the second, and that gain is counted. One that runs out of steps may have up to 50 meV left. The size correction (after Kumagai and Oba) uses a static permittivity of 32 to 34 by axis. Of two sites it is on the one that is lowest at a charge of +1, by 0.12 eV in PBEsol. Its other charges were started only there, and on another site its levels may differ.", "Only the nearest neighbours are listed, so longer bonds may be left out.", "The remaining notes are on the crystal's structure and ground state.", "The gap in r²SCAN is typically 20 to 30% too narrow, by our tests."], "caution": "Some of these results are doubtful; see the notes after them.", "values": {"host_band_gap_eV": 2.34, "stable_charges": [1, 0], "transition_levels": [{"charges": "+1/0", "above_valence_band_eV": 2.33, "below_conduction_band_eV": 0.01, "kind": "shallow donor"}], "formation_energy_with_fermi_level_at_valence_band_top_eV": {"+1": -1.45, "0": 0.89}, "formation_energy_with_fermi_level_in_mid_gap_eV": -0.28, "growth_for_these_energies": {"favours_the_defect": "most", "chemical_potentials_from_elements_at_0_K_eV": {"Cl": -2.56, "S": -1.85}, "in_equilibrium_with": ["the phases into which the crystal would decompose, in its place", "solid HfS₂ from the Materials Project", "solid Ca₆HfS₈ (structure by analogy)", "solid CaCl₂ from the Materials Project", "solid CaHf₄S₈ (structure by analogy)"]}}, "structure": {"cell": {"a": 6.999, "b": 9.562, "c": 6.533}, "sites": [["Ca", "4c", 0.0908, 0.25, 0.4681], ["Hf", "4a", 0, 0, 0], ["S", "4c", 0.4672, 0.25, 0.622], ["S", "8d", 0.1911, 0.5616, 0.6841]], "relaxed_in": "r²SCAN", "starting_structure": "a calculated one from the Materials Project"}, "ground_state": {"method": "r²SCAN", "program": "our DFT code", "energy_above_hull_meV_per_atom": 30, "magnetic_order": "none"}, "notes_on_the_results": {"notes": ["Aligned by the mean electrostatic potential, HSE06's valence-band top lies 0.33 eV below r²SCAN's, and its conduction-band bottom 0.17 eV above r²SCAN's, whose gap is 1.85 eV with the supercell's settings. These values leave out spin–orbit coupling, which narrows the ground state's gap by 0.06 eV. Unless it is said below, a deep level stays put while those edges move, so its depth changes by that edge's shift.", "The level (+1/0) is shallow: no deeper state of its electron was found by a search that began in PBEsol, and a hydrogen-like model with a calculated band mass of 0.49 free-electron masses binds it by under 0.01 eV.", "At a charge of +1, it has 2 Hf at 2.72 Å and 2 Ca at 2.88 Å, where S had 2 Hf at 2.53 Å and 2 Ca at 2.82 Å.", "These energies put the crystal 30 meV per atom above its competing phases of other formulas, which is within the functional's error, so it is taken as level with them, which narrows the chemical potentials' range or fixes them.", "At a charge of −1 the extra electrons spread widely from each of the search's usual starting structures that settled in PBEsol, whose conduction band lies too low. So four distorted starting structures were relaxed again at a k-point where that band lies 0.23 eV higher. None gave a settled structure with those electrons localised in the gap. A DX centre isn't ruled out.", "Cl₂ is taken as no richer than at 1000 K and 1 bar, and all else is at 0 K. With the Fermi level less than 1.45 eV above the valence-band top its energy is below zero, so it would form until it had pushed the Fermi level back."]}, "run_times": {"this_property": ["Our DFT code, r²SCAN single point (20 atoms, 24 k-points): 15 s on 4 vCPUs (AMD EPYC).", "Our DFT code, HSE06 single point with band energies (20 atoms, 24 k-points, bands at 4 k-points): 3.3 min on 16 vCPUs (AMD EPYC).", "Our DFT code, r²SCAN single point with band energies (20 atoms, 54 k-points, bands at 4 k-points): 21 s on 4 vCPUs (AMD EPYC).", "Our DFT code, r²SCAN DFPT Γ-point phonons, permittivity and Born charges with their ground state (20 atoms, 36 k-points, further k-points of its own for the field's response): 2.5 min on 16 vCPUs (AMD EPYC).", "pydefect, finite-size charge corrections, 11 runs: 2 to 3 s each on 4 vCPUs (AMD EPYC), summing to 25 s.", "Its runs, timed or not, include those on the perfect crystal, and any on an element, but not those behind its hull of competing phases."]}}